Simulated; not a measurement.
{"formula": "TlCoMnCl6", "space_group": "P1", "property": "band gap", "method": {"name": "HSE06, without phonons or spin–orbit coupling, but for the values that name the coupling", "program": "dft", "known_error": "In our tests on 44 magnetic insulators of 3d metals, HSE06 missed the measured gap, mostly an edge of absorption, by 0.7 eV on average, and was usually too wide."}, "notes": ["The least direct gap is taken within one spin.", "HSE06's band edges were sought on its k-mesh, at points where the ground state's bands lie at or near their edges, and where its own levels pointed to a narrower gap. So a place that symmetry doesn't fix is usually taken from those bands, and is only rough.", "HSE06 can hold up moments and open a false gap in a compound that is really a metal, as many with one d electron or a mixed valence are.", "That is with the moments along c, and is only an estimate, since a magnet's band edges may be other states in the two methods.", "Coordinates of k are in the reciprocal axes of the conventional cell.", "The remaining notes are on the crystal's structure and ground state.", "r²SCAN+U+rVV10 can choose the wrong magnetic order, or give one to a crystal that really has none."], "caution": "The crystal's structure or ground state is in some doubt; see the notes after the results.", "structure": {"cell": {"a": 6.229, "b": 6.237, "c": 6.838, "alpha": 90.57, "beta": 91.43, "gamma": 117.88}, "sites": [["Tl", "1a", 0, 0, 0], ["Co", "1a", 0.3311, 0.6817, 0.4998], ["Mn", "1a", 0.6691, 0.3354, 0.5027], ["Cl", "1a", 0.0042, 0.6257, 0.2833], ["Cl", "1a", 0.3701, 0.9946, 0.7202], ["Cl", "1a", 0.3781, 0.365, 0.3029], ["Cl", "1a", 0.6319, 0.6199, 0.7044], ["Cl", "1a", 0.6383, 0.0039, 0.3122], ["Cl", "1a", 0.9971, 0.3699, 0.6948]], "relaxed_in": "r²SCAN+U+rVV10 (U = 2.3 eV on Co and 1.7 eV on Mn)", "starting_structure": "a calculated one from the Alexandria database"}, "values": {"band_gap_eV": 1.08, "gap_type": "between opposite spins", "valence_top_at": "near k = (0.33, 0.32, −0.18)", "conduction_bottom_at": "near k = (−0.29, 0.23, 0.06)", "least_direct_gap_eV": 1.21, "least_direct_gap_at": "zone-boundary point k = (0.5, −0.5, 0)", "band_gap_with_spin_orbit_eV": 1.07, "sizes_of_the_largest_moments_within_atomic_spheres_μB": {"Mn": 3.8, "Co": 2.67}}, "ground_state": {"method": "r²SCAN+U+rVV10", "program": "dft", "energy_above_hull_meV_per_atom": 77, "band_gap_eV": 0.32, "band_gap_with_spin_orbit_eV": 0.31, "magnetic_order": "ferrimagnetic", "kind_of_order_is_decided_in_this_method": false}, "notes_on_the_results": {"notes": ["The valence top is in the minority spin, and the conduction bottom in the other.", "The gap with spin–orbit coupling is HSE06's, less the 0.01 eV that the coupling takes from the gap in r²SCAN+U+rVV10 on this structure.", "The coupling changes the ground state's gap by at most a third, and on average narrows its direct gaps by under a third of the least one, so the bands are taken not to be inverted by it.", "The remaining notes are on the crystal's structure and ground state.", "The crystal's structure is within 0.1 Å of space group C2.", "The magnetic order is undecided, since the lowest states are too close to rank with confidence.", "The gap depends on the order: in r²SCAN+U+rVV10 and on the same k-points, another state, with opposed spins and no net moment, has a gap that is 0.17 eV wider."]}, "run_times": {"this_property": ["HSE06 single point with band energies (9 atoms, 48 k-points, bands at 9 k-points, spin-polarised): 2.5 min on 16 vCPUs (Intel Xeon)."]}}